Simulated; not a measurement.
{"formula": "Au2ZnGa2", "space_group": "P-3m1", "property": "relaxed structure and formation energy", "method": {"name": "r²SCAN", "program": "our DFT code", "known_error": "On alloys and other crystals with few anions or none in our tests, it missed measured formation enthalpies by 0.05 eV per atom and volumes by 1.5% on average. Its competing phases and elements may have used any of our builds. Put on one zero, their energies agreed within 0.13 meV per atom in nine of ten, but about one magnetic run in fifty ended in another state."}, "notes": ["A learned potential took the relaxation's first steps, and DFT finished it. No distortion of lower symmetry was looked for, except any that an order of spins or orbitals brings, so the crystal may be unstable against one.", "The values with spin–orbit coupling rest on a further run, with no atom moved. All the others leave it out. In our tests on six compounds, our DFT code and VASP differed by 0.01 eV per atom on average in the coupling's effect on the formation energy.", "The hull is built from a list of measured and predicted phases of these elements, in the same method. Most of those were relaxed by a learned potential and then loosely by DFT, which in a few left the potential's cell as it was.", "In our tests the cohesive energies of 22 transition metals missed by 0.4 eV per atom on average, and a compound carries its elements' errors in proportion.", "The states at the Fermi level are averaged over about 0.1 eV.", "The formation energy is relative to fcc Au, hcp Zn and α-Ga.", "Our list of phases has no other structure of this formula, so none was compared."], "values": {"formation_energy_eV_per_atom": -0.167, "energy_above_hull_meV_per_atom": 61, "cohesive_energy_eV_per_atom": 2.97, "band_gap_eV": 0.0, "states_at_fermi_level_per_eV_per_atom": 0.24, "unenhanced_sommerfeld_coefficient_mJ_per_K2_per_mol_of_atoms": 0.57, "density_g_per_cm3": 11.15, "volume_Å3_per_atom": 17.83, "magnetic_order": "none", "formation_energy_with_spin_orbit_eV_per_atom": -0.184, "band_gap_with_spin_orbit_eV": 0.0, "states_at_fermi_level_with_spin_orbit_per_eV_per_atom": 0.25, "dimensions_of_bonding": 3, "is_polar": false, "nearest_neighbours_Å": {"Au–Ga": 2.54, "Au–Zn": 2.72}, "neighbours": {"Au": "5 Ga (1 at 2.54, 3 at 2.68 and 1 at 2.74 Å) and 3 Zn at 2.72 Å", "Zn": "6 Au at 2.72 Å and 6 Ga at 3.11 Å", "Ga": "5 Au (1 at 2.54, 3 at 2.68 and 1 at 2.74 Å), 3 Ga at 3.07 Å and 3 Zn at 3.11 Å"}, "shortest_distances_of_other_pairs_Å": {"Au–Au": 3.18}, "lowest_mixture_of_other_formulas": [{"formula": "AuGa2", "space_group": "Fm-3m", "share_of_atoms": 0.6, "formation_energy_eV_per_atom": -0.225, "structure_is_from": "the Materials Project"}, {"formula": "AuZn", "space_group": "P2_13", "share_of_atoms": 0.4, "formation_energy_eV_per_atom": -0.232, "structure_is_by_analogy": true}], "energy_above_that_mixture_meV_per_atom": 61}, "structure": {"cell": {"a": 4.413, "c": 5.285}, "sites": [["Au", "2d", "1/3", "2/3", 0.1805], ["Zn", "1a", 0, 0, 0], ["Ga", "2d", "1/3", "2/3", 0.6621]], "relaxed_in": "r²SCAN", "before_relaxation": {"source": "a calculated one from the Alexandria database", "space_group": "P-3m1", "cell": {"a": 4.425, "c": 5.548}, "sites": [["Au", "2d", "1/3", "2/3", 0.1924], ["Zn", "1a", 0, 0, 0], ["Ga", "2d", "1/3", "2/3", 0.668]]}}, "notes_on_the_results": {"notes": ["The AuZn in the mixture lies 10 meV per atom below a measured form, which is in space group Pm-3m (COD 1510322).", "No lower state came from starting with parallel spins."]}, "run_times": {"relaxation_and_ground_state": ["The learned potential PET-MAD, first guess at the structure, which DFT may not use (5 atoms): 11 s on 4 vCPUs (Intel Xeon).", "Our DFT code, r²SCAN single point, 5 runs (5 atoms): from 7 s (448 k-points, light settings) to 12 s (1,152 k-points) on 4 vCPUs, summing to 45 s.", "Our DFT code, r²SCAN relaxation (5 atoms, 525 k-points, 8 steps): 17 s on 4 vCPUs (AMD EPYC).", "Our DFT code, r²SCAN relaxation (5 atoms, 1,152 k-points, 5 steps): 8 s on 16 vCPUs (AMD EPYC).", "Our DFT code, r²SCAN single point with band energies (5 atoms, 486 k-points, bands at 250 k-points): 16 s on 4 vCPUs (AMD EPYC).", "Our DFT code, r²SCAN single point with density of states (5 atoms, 288 k-points, 2,304-point k-mesh for the density of states): 14 s on 4 vCPUs (Intel Xeon).", "Our DFT code, r²SCAN+SOC single point with density of states (5 atoms, 288 k-points, 2,304-point k-mesh for the density of states): 15 s on 16 vCPUs (AMD EPYC).", "Together these used 13 vCPU-minutes."]}}